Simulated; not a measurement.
{"material": "amorphous Ge₅₉Ta₃₁Zr₅Te₅ oxide", "nominal_atomic_percent": {"Ge": 18.7, "O": 68.3, "Ta": 9.83, "Te": 1.58, "Zr": 1.58}, "how_its_cells_were_made": "The learned potential PET-MAD-S 1.6 cooled 6 melts of about 102 atoms (starting temperature 3800 to 4300 K) at 83 to 95 K/ps, with its pressure corrected to DFT's, to 45% of their starting temperature, and then to 300 K in a few ps. VASP, in r²SCAN+rVV10 without spin, then relaxed each glass's atoms and volume at 0 K. Springs kept the hot anions from pairing. So fast a quench leaves more disorder than a real glass has, and the composition may really crystallise or unmix.", "cell": "Number 4 of 6. One cell's values scatter about the glass's.", "atoms_in_the_cell": {"Ge": 19, "O": 69, "Ta": 10, "Te": 1, "Zr": 2}, "structure": {"method": "A learned potential's quench, last relaxed in r²SCAN+rVV10 by our DFT code.", "cubic_cell_side_angstrom": 11.287, "positions_angstrom": {"Ge": [[6.49, 10.8, 5.22], [2.55, 4.34, 0.14], [5.23, 4.03, 7.3], [9.31, 5.98, 1.25], [11.13, 4.19, 5.68], [5.68, 7.62, 2.06], [0.47, 10.72, 10.77], [3.85, 3.46, 4.63], [0.54, 2.02, 3.01], [9.89, 0.23, 2.73], [6.8, 1.95, 8.6], [1.58, 7.25, 0.33], [8.93, 9.01, 0.39], [8.3, 4.92, 6.96], [1.97, 9.26, 5.7], [5.37, 10.47, 9.35], [0.26, 9.1, 8.02], [3.08, 7.85, 3.5], [3.66, 1.98, 2.16]], "O": [[8.3, 0.69, 2.48], [0.27, 4.91, 8.23], [2.27, 1.77, 8.21], [2.59, 4.39, 3.81], [10.55, 5.86, 2.5], [0.34, 5.67, 4.95], [2.73, 9.35, 2.68], [10.83, 0.91, 4.06], [0.42, 8.13, 1.26], [2.47, 10.88, 6.1], [1.36, 3.6, 10.4], [11.01, 1.14, 1.58], [1.03, 9.86, 9.37], [7.9, 5.0, 1.36], [8.01, 1.44, 7.48], [0.71, 9.19, 4.47], [4.73, 2.78, 3.29], [9.23, 2.87, 0.65], [0.0, 3.46, 4.0], [5.38, 0.21, 6.38], [5.25, 9.34, 2.04], [4.83, 10.07, 10.93], [9.2, 7.71, 1.54], [10.17, 9.83, 2.57], [7.56, 9.95, 0.77], [10.11, 5.47, 11.04], [0.25, 1.11, 10.31], [6.99, 3.87, 7.52], [9.64, 7.75, 4.3], [6.42, 0.53, 9.57], [10.41, 3.14, 9.57], [7.01, 7.25, 3.07], [5.84, 7.02, 0.44], [3.33, 8.29, 5.15], [1.53, 8.35, 7.12], [8.84, 10.45, 8.47], [0.91, 6.87, 10.07], [8.54, 7.95, 10.29], [4.27, 6.82, 2.8], [3.41, 2.19, 5.72], [3.51, 3.09, 0.82], [6.33, 9.13, 8.72], [9.55, 3.87, 6.3], [0.68, 3.45, 1.73], [1.08, 3.33, 6.52], [7.64, 2.84, 9.84], [7.57, 5.76, 5.66], [4.27, 0.47, 1.58], [8.29, 11.05, 5.49], [6.03, 0.16, 3.7], [4.85, 4.46, 5.65], [10.35, 7.9, 8.48], [10.79, 10.18, 6.87], [10.16, 10.16, 11.16], [3.93, 10.88, 8.49], [4.53, 5.13, 8.39], [5.12, 2.34, 7.95], [3.46, 5.64, 10.68], [8.87, 5.73, 8.4], [1.51, 7.01, 3.31], [3.03, 8.2, 0.24], [1.87, 10.76, 0.51], [6.46, 2.03, 1.09], [8.21, 8.02, 6.92], [1.77, 5.61, 1.2], [2.22, 1.58, 3.09], [5.89, 4.47, 10.84], [10.76, 1.52, 7.49], [6.42, 9.08, 5.17]], "Ta": [[9.4, 0.26, 6.97], [7.36, 3.39, 0.31], [3.5, 9.92, 1.02], [11.01, 8.23, 3.16], [10.61, 6.06, 9.27], [0.96, 5.08, 3.12], [10.96, 2.68, 0.01], [3.6, 0.79, 7.02], [0.66, 2.75, 8.3], [8.17, 8.73, 8.56]], "Te": [[5.23, 6.06, 10.12]], "Zr": [[7.73, 7.59, 4.9], [6.49, 0.02, 1.81]]}}, "density": {"method": "The volume that VASP's r²SCAN+rVV10 gave after the learned potential's quench.", "known_error": "It was 4% from the measured density (root mean square) in 45 oxide glasses and dense films.", "g_per_cm3": 5.32}, "thermal_conductivity": {"method": "Calculated by the harmonic theory of Allen and Feldman, in r²SCAN+rVV10 without spin, by our plane-wave PAW DFT code. That relaxed the cell's atoms again at its volume, to 0.003 eV/Å, and found its force constants by perturbation theory, at 500 eV and Γ. They were interpolated to 4×4×4 wavevectors, with the long-ranged forces of the Born charges. A mode's diffusivity sums its couplings to the others by the heat flux, and we gave that sum's delta function a Gaussian's standard deviation of 1.1 meV, which is four spacings of the lower half of the modes. The modes have Bose–Einstein statistics, and the structure is frozen at every temperature. Anharmonicity, the long free paths of sound waves, any electrons' heat and a film's interfaces are left out.", "known_error": "It usually reads low, and it failed its check on films. For about 55 bulk oxide glasses at room temperature, it gave a median 0.8 of the measured value, and 0.65 to 1.1 for eight in ten. About a quarter of those were measured as diffusivities, which we multiplied by our own heat capacities. For 19 oxide and nitride films the median was 0.8 too, but that range was 0.5 to 1.6, and it predicted the changes between one laboratory's films no better than assuming none. In–Zn and In–Ga–Zn oxides read 0.45 to 0.75, and no oxide of Hf or Zr could be checked. Other temperatures are nearly unchecked, and the cold values can be much lower still, as Si₃N₄'s was at 100 K.", "cautions": ["Some of these results are doubtful; see the notes after them."], "at_300_k_w_per_m_k": 0.642, "along_x_y_and_z_at_300_k_w_per_m_k": [0.66, 0.603, 0.664], "by_temperature_w_per_m_k": {"100 K": 0.376, "150 K": 0.486, "200 K": 0.556, "250 K": 0.606, "300 K": 0.642, "400 K": 0.691, "500 K": 0.72, "600 K": 0.738}, "notes_on_the_results": {"cautions": ["In this cell, some interpolated modes away from Γ are imaginary, and are left out."]}}, "dielectric_response": {"method": "Perturbation theory in r²SCAN+rVV10 by our DFT code, on a shifted 2×2×2 mesh, with the ions' part from the harmonic modes at Γ. One soft mode can dominate that part in a cell.", "known_error": "These weren't themselves checked against measurements. In 356 oxide cells both constants were a median 2% above those of a method in VASP, whose static constant erred by about 25% against measured oxides. That one was 1.6 to 1.8 times too high for five of nine films with much La or Zr, and only 0.4 to 0.6 of the four highest measured constants, those of Nb₂O₅, SrTa₂O₆, LaLuO₃ and a bismuth borate.", "electronic_dielectric_constant": 3.47, "static_dielectric_constant": 11.9, "mean_born_charges_e": {"Ge": 3.7, "O": -2.08, "Ta": 5.82, "Te": 4.33, "Zr": 5.33}}, "run_times": ["r²SCAN+rVV10 relaxation, perturbation theory with a field and Allen–Feldman sums in our DFT code (101 atoms): 721 s on 16 vCPUs (AMD EPYC)."]}